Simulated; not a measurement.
{"material": "amorphous SiO₂/largely crystalline HfO₂ with an oxide layer of 75% Ca and 25% La", "family": "dipole layers between amorphous silica and largely crystalline hafnia", "design": {"dopant": "La", "codopant": "Ca", "share": 75}, "added_cations_1e14_per_cm2": {"Ca": 5.44, "La": 1.81}, "method": "Learned potentials made this structure. NEP89 quenched the two films, and PET-MAD relaxed them, and then, with every mass set to 25 u, melted the middle of the stack at 5000 K, held it at 3200 K for 4.5 ps, cooled it to 1400 K in 9 ps and then to 100 K, and relaxed it. r²SCAN at 500 eV (PAW, Γ point, dipole correction) then relaxed it for up to 12 steps, towards 0.12 eV/Å. Atoms tagged 0 stayed where the potentials put them, and those tagged 2 moved as one body. The undoped stacks' and crystalline oxides' values were calculated beforehand in the DFT code, with the same PAW files. A threshold shift is the vacuum step of a blank, which is the same stack with a layer of HfO₂, less this stack's.", "check_against_measurements": "This method missed its check: for six elements, differences between mean shifts were 0.32 V off, where 0.25 was allowed and predicting no change gives 0.44. That supports a large change's direction, and not its size. The other quantities are unchecked. No measured shift was compared for Ca.", "limits": "There is no silicon channel, gate metal or fixed charge, and the layer was put at the interface by hand. The potentials have no explicit long-range electrostatics. PET-MAD's energies favour large dipoles more than r²SCAN's do, so it probably exaggerates differences between layers. The slab's free faces can set its gap. The melt's height is fixed by an assumed volume for each oxide, which the added thickness mostly repeats.", "note": "This is one small glass. Its step scatters from glass to glass by 0.6 to 1.2 V, depending on the layer, so only the mean of many is a prediction. A state's shares are as the DFT code divides it among the atoms, and another division would give other shares.", "zero_of_the_shifts": "The blank only adds HfO₂ to HfO₂, which should shift nothing, yet its vacuum step lies 0.26 ± 0.05 V from that of the stack with no layer, for an unknown cause. So the zero of these shifts is unsure by about that much, and those from the blank were mostly more negative than the measured ones.", "threshold_shift_of_all_cells_V": {"mean": -0.811, "standard_error": 0.077, "cells": 128, "mean_from_the_stack_with_no_layer": -0.547}, "r2SCAN": {"vacuum_step_hafnia_less_silica_eV": 0.185, "slab_gap_eV": 4.051, "highest_filled_state_shares": {"Si": 0.0, "O": 0.95, "Hf": 0.04, "Ca": 0.0, "La": 0.0}, "lowest_empty_state_shares": {"Si": 0.19, "O": 0.67, "Hf": 0.06, "Ca": 0.06, "La": 0.03}, "threshold_shift_V": -1.589, "largest_force_left_eV_per_angstrom": 0.12, "dopants": {"Ca": {"effective_coordination_number": 5.2, "oxygen_bond_angstrom": 2.397, "share_of_its_oxygens_on_Si": 0.48, "share_of_its_oxygens_on_Hf": 0.61}, "La": {"effective_coordination_number": 4.78, "oxygen_bond_angstrom": 2.389, "share_of_its_oxygens_on_Si": 0.18, "share_of_its_oxygens_on_Hf": 0.82}}, "Si_O_Si_bridges": 43, "oxygens_on_one_Si": 11, "O_O_bonds": 0}, "structure_from_the_learned_potentials": {"cell_angstrom": [10.5, 10.5, 29.0], "elements": "Si O Si O O Si Si O Si O O O O Si O Si O O O O Si O Si O O Si Si Si O O O O Si O O Si O O O Si O O O Si O Si O O O O O O O Si Si O O O O O O O Si Si Si O Si O O Si O O O Hf O O O Hf Hf O Hf O O O O O O O O O O Hf O O O Hf O O O Hf O O O O O Hf O O O Hf O Hf O Hf Hf O Hf O O O O O Hf Hf O Hf Hf O O O Hf O Hf Hf O O Hf O O O Hf O Hf Hf Ca O O O O O O O Ca La Ca Ca O Ca Ca La O", "tags": "00001100011011111111101000011110101011010100110101001100111000000000110012211121221212212221111111212211222122122122121112221111221221122122211111111111111111111", "positions_angstrom": [[4.75, 7.036, 8.799], [2.42, 5.132, 6.053], [0.911, 1.338, 6.318], [9.968, 1.146, 5.549], [8.387, 0.344, 12.087], [7.264, 5.554, 9.526], [4.015, 5.354, 6.431], [6.361, 6.863, 9.009], [9.177, 10.267, 5.982], [10.264, 7.925, 10.053], [5.849, 10.012, 11.467], [8.077, 5.046, 8.152], [1.426, 3.476, 12.471], [4.622, 0.67, 11.468], [6.509, 4.494, 10.441], [2.144, 7.945, 13.83], [2.929, 4.374, 10.525], [3.336, 6.972, 14.405], [4.618, 1.038, 9.792], [2.041, 8.889, 9.669], [1.708, 4.762, 9.528], [4.184, 5.686, 8.04], [3.039, 8.469, 10.95], [8.884, 2.545, 8.264], [4.571, 6.675, 5.643], [6.017, 2.934, 6.406], [1.333, 4.062, 6.647], [7.33, 10.264, 10.94], [2.239, 7.79, 12.166], [7.963, 8.904, 10.402], [3.419, 9.983, 11.48], [9.097, 10.41, 7.622], [10.498, 3.945, 11.823], [2.568, 8.235, 5.662], [3.261, 1.949, 11.644], [8.727, 3.839, 7.29], [0.641, 0.554, 12.205], [7.185, 0.936, 9.784], [7.56, 3.459, 6.201], [8.903, 7.688, 10.942], [10.188, 4.301, 6.653], [5.32, 1.488, 12.758], [1.618, 2.688, 5.812], [0.97, 7.788, 9.015], [1.643, 6.324, 9.128], [9.766, 1.088, 11.647], [4.386, 8.223, 7.739], [9.484, 2.672, 11.825], [6.209, 0.022, 7.658], [10.003, 0.782, 10.024], [0.701, 8.116, 7.48], [10.209, 9.089, 5.461], [0.331, 4.329, 10.273], [2.979, 3.553, 11.943], [6.171, 10.5, 6.028], [0.667, 1.459, 7.918], [8.393, 6.253, 10.462], [3.912, 4.259, 13.053], [4.119, 7.485, 10.251], [5.818, 1.536, 5.566], [7.659, 10.104, 5.452], [1.819, 3.884, 8.168], [4.148, 8.184, 6.116], [5.887, 1.155, 8.767], [1.2, 8.951, 6.176], [4.926, 4.071, 6.013], [9.696, 1.158, 8.508], [5.078, 9.391, 5.526], [8.95, 7.713, 12.564], [5.687, 1.27, 14.388], [1.77, 10.483, 6.188], [5.759, 2.565, 7.976], [4.462, 7.317, 19.418], [4.404, 2.479, 23.124], [0.404, 9.483, 21.536], [8.668, 2.855, 16.489], [1.863, 0.741, 19.919], [7.798, 7.926, 17.656], [7.07, 7.729, 22.021], [0.695, 8.862, 17.097], [4.406, 5.978, 23.123], [3.261, 0.73, 23.546], [6.446, 2.65, 17.618], [5.703, 7.728, 23.493], [7.426, 5.212, 14.428], [0.406, 5.981, 21.535], [5.654, 9.482, 21.537], [0.013, 1.435, 15.007], [0.451, 4.229, 23.49], [8.18, 2.479, 21.732], [8.182, 5.98, 21.73], [3.237, 5.045, 15.033], [7.252, 7.496, 19.649], [1.47, 4.194, 19.919], [2.487, 9.424, 14.353], [5.934, 5.894, 19.296], [4.536, 1.009, 18.936], [7.149, 1.081, 19.769], [8.51, 4.23, 23.543], [9.086, 6.273, 14.063], [5.651, 2.481, 21.537], [3.262, 7.73, 23.545], [8.261, 9.97, 17.245], [10.152, 0.583, 18.713], [0.401, 2.478, 21.533], [9.656, 2.478, 23.12], [3.26, 4.23, 23.548], [1.584, 7.834, 19.866], [5.702, 4.228, 23.493], [9.658, 9.478, 23.124], [5.844, 8.874, 17.602], [9.655, 5.978, 23.12], [0.454, 0.73, 23.492], [6.902, 4.052, 16.119], [1.819, 4.23, 22.02], [2.932, 9.48, 21.733], [0.182, 3.168, 15.957], [5.654, 5.979, 21.536], [6.851, 5.927, 17.439], [2.062, 5.964, 16.646], [4.524, 4.321, 19.031], [8.512, 0.731, 23.548], [4.406, 9.48, 23.122], [7.069, 0.73, 22.022], [4.278, 1.073, 15.224], [1.207, 9.551, 18.916], [0.295, 7.034, 16.471], [4.764, 4.402, 16.027], [2.929, 2.48, 21.735], [2.933, 5.978, 21.733], [5.633, 2.556, 19.446], [5.702, 0.731, 23.495], [1.818, 0.729, 22.018], [4.771, 9.391, 19.147], [0.678, 7.418, 14.384], [8.181, 9.48, 21.739], [1.821, 7.73, 22.019], [9.565, 6.848, 18.093], [8.512, 7.727, 23.547], [0.453, 7.731, 23.491], [7.068, 4.23, 22.019], [7.039, 4.306, 19.954], [8.37, 1.439, 18.203], [0.677, 2.343, 19.397], [4.182, 9.307, 15.9], [1.341, 2.724, 17.531], [9.851, 5.078, 12.692], [2.118, 3.407, 15.151], [6.648, 0.01, 14.684], [10.101, 5.159, 15.549], [8.779, 7.694, 15.682], [9.348, 3.039, 19.073], [1.904, 0.733, 10.177], [8.91, 10.125, 15.034], [6.316, 4.001, 12.607], [9.351, 5.281, 19.711], [6.422, 2.703, 14.653], [2.02, 1.115, 13.921], [3.643, 2.444, 16.958], [2.616, 5.939, 18.959], [3.112, 9.439, 18.1]]}, "structure_after_r2SCAN": {"cell_angstrom": [10.5, 10.5, 29.0], "elements": "Si O Si O O Si Si O Si O O O O Si O Si O O O O Si O Si O O Si Si Si O O O O Si O O Si O O O Si O O O Si O Si O O O O O O O Si Si O O O O O O O Si Si Si O Si O O Si O O O Hf O O O Hf Hf O Hf O O O O O O O O O O Hf O O O Hf O O O Hf O O O O O Hf O O O Hf O Hf O Hf Hf O Hf O O O O O Hf Hf O Hf Hf O O O Hf O Hf Hf O O Hf O O O Hf O Hf Hf Ca O O O O O O O Ca La Ca Ca O Ca Ca La O", "tags": "00001100011011111111101000011110101011010100110101001100111000000000110012211121221212212221111111212211222122122122121112221111221221122122211111111111111111111", "positions_angstrom": [[4.75, 7.036, 8.799], [2.42, 5.132, 6.053], [0.911, 1.338, 6.318], [9.968, 1.146, 5.549], [8.379, 0.339, 12.056], [7.274, 5.568, 9.51], [4.015, 5.354, 6.431], [6.361, 6.863, 9.009], [9.177, 10.267, 5.982], [10.27, 7.954, 10.04], [5.828, 9.956, 11.383], [8.077, 5.046, 8.152], [1.43, 3.435, 12.356], [4.624, 0.65, 11.391], [6.522, 4.482, 10.376], [2.21, 7.929, 13.718], [2.937, 4.371, 10.464], [3.421, 6.962, 14.25], [4.591, 1.005, 9.728], [2.063, 8.891, 9.609], [1.699, 4.763, 9.508], [4.184, 5.686, 8.04], [3.045, 8.472, 10.897], [8.884, 2.545, 8.264], [4.571, 6.675, 5.643], [6.017, 2.934, 6.406], [1.333, 4.062, 6.647], [7.317, 10.262, 10.91], [2.219, 7.765, 12.061], [7.974, 8.934, 10.328], [3.416, 9.976, 11.43], [9.097, 10.41, 7.622], [10.504, 3.927, 11.738], [2.568, 8.235, 5.662], [3.265, 1.92, 11.585], [8.727, 3.839, 7.29], [0.643, 0.522, 12.155], [7.17, 0.968, 9.791], [7.56, 3.459, 6.201], [8.901, 7.728, 10.91], [10.188, 4.301, 6.653], [5.404, 1.506, 12.582], [1.618, 2.688, 5.812], [0.97, 7.788, 9.015], [1.632, 6.325, 9.124], [9.766, 1.079, 11.629], [4.386, 8.223, 7.739], [9.481, 2.662, 11.8], [6.209, 0.022, 7.658], [9.992, 0.775, 10.012], [0.701, 8.116, 7.48], [10.209, 9.089, 5.461], [0.309, 4.277, 10.179], [2.989, 3.525, 11.861], [6.171, 10.5, 6.028], [0.667, 1.459, 7.918], [8.385, 6.29, 10.446], [3.955, 4.248, 12.917], [4.131, 7.475, 10.239], [5.818, 1.536, 5.566], [7.659, 10.104, 5.452], [1.819, 3.884, 8.168], [4.148, 8.184, 6.116], [5.887, 1.155, 8.767], [1.2, 8.951, 6.176], [4.926, 4.071, 6.013], [9.696, 1.158, 8.508], [5.078, 9.391, 5.526], [8.953, 7.798, 12.523], [5.776, 1.243, 14.208], [1.77, 10.483, 6.188], [5.759, 2.565, 7.976], [4.671, 7.24, 19.17], [4.658, 2.4, 22.829], [0.658, 9.403, 21.241], [8.76, 2.849, 16.235], [2.083, 0.666, 19.622], [7.939, 7.905, 17.441], [7.324, 7.65, 21.726], [0.84, 8.819, 16.865], [4.66, 5.898, 22.828], [3.515, 0.65, 23.251], [6.535, 2.556, 17.326], [5.957, 7.648, 23.199], [7.46, 5.182, 14.218], [0.66, 5.902, 21.241], [5.908, 9.402, 21.242], [0.083, 1.403, 14.842], [0.705, 4.149, 23.196], [8.434, 2.4, 21.438], [8.436, 5.9, 21.436], [3.322, 5.021, 14.868], [7.432, 7.453, 19.414], [1.704, 4.094, 19.622], [2.572, 9.408, 14.209], [6.138, 5.817, 19.062], [4.735, 0.924, 18.733], [7.375, 1.031, 19.483], [8.764, 4.15, 23.249], [9.105, 6.238, 13.948], [5.905, 2.401, 21.242], [3.516, 7.651, 23.25], [8.412, 9.947, 16.969], [10.302, 0.506, 18.508], [0.655, 2.399, 21.238], [9.91, 2.399, 22.825], [3.514, 4.15, 23.254], [1.807, 7.756, 19.587], [5.956, 4.149, 23.198], [9.912, 9.399, 22.829], [6.01, 8.824, 17.361], [9.909, 5.899, 22.826], [0.708, 0.651, 23.198], [7.028, 4.013, 15.948], [2.073, 4.15, 21.725], [3.186, 9.401, 21.439], [0.29, 3.127, 15.782], [5.908, 5.899, 21.241], [7.021, 5.874, 17.189], [2.138, 5.886, 16.447], [4.739, 4.257, 18.807], [8.766, 0.652, 23.253], [4.66, 9.4, 22.828], [7.323, 0.65, 21.727], [4.355, 1.056, 15.009], [1.382, 9.477, 18.675], [0.419, 6.995, 16.29], [4.856, 4.386, 15.833], [3.183, 2.401, 21.44], [3.187, 5.899, 21.439], [5.822, 2.481, 19.188], [5.956, 0.652, 23.2], [2.072, 0.649, 21.724], [4.934, 9.314, 18.916], [0.748, 7.41, 14.238], [8.435, 9.4, 21.445], [2.075, 7.65, 21.724], [9.702, 6.824, 17.891], [8.766, 7.647, 23.252], [0.707, 7.651, 23.197], [7.322, 4.15, 21.724], [7.278, 4.224, 19.657], [8.562, 1.373, 17.925], [0.875, 2.255, 19.127], [4.373, 9.267, 15.66], [1.54, 2.582, 17.251], [9.913, 5.136, 12.524], [2.178, 3.406, 14.91], [6.68, -0.06, 14.473], [10.157, 5.131, 15.361], [8.86, 7.656, 15.502], [9.587, 3.007, 18.711], [1.89, 0.717, 10.155], [9.004, 10.035, 14.756], [6.329, 3.97, 12.514], [9.587, 5.207, 19.446], [6.517, 2.661, 14.469], [2.106, 1.084, 13.836], [3.818, 2.397, 16.77], [2.831, 5.864, 18.713], [3.294, 9.36, 17.837]]}, "run_times": ["melt and quench of 2 cells with the learned potential PET-MAD, 64 runs (161 atoms): 1,942 to 5,912 s each on 4 vCPUs (AMD EPYC, Intel Xeon).", "r²SCAN relaxation, 128 runs (161 atoms): 113 to 760 s each on 16 vCPUs (AMD EPYC, Intel Xeon).", "HSE06 single point, 4 runs (161 atoms): 579 to 783 s each on 16 vCPUs (AMD EPYC, Intel Xeon)."]}